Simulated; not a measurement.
{"material": "amorphous Hf₀.₇Ti₀.₃O₁.₄₅N₀.₃₆ on monolayer WSe₂", "family": "amorphous insulators on monolayer channels", "design": {"channel": "WSe2", "host": "Hf", "guest": "Ti", "share": 0.3, "nitrogen": 0.2}, "what": "one periodic stack of amorphous Hf₀.₇Ti₀.₃O₁.₄₅N₀.₃₆ and monolayer WSe₂, with two interfaces", "formula": "Hf30Ti13W12H8N16O66Se24", "method": "A stack is periodic, with one perfect trigonal prismatic sheet of 12 formula units between the two faces of a film of the insulator. The film was melted and quenched alone by the learned potential PET-MAD, with every mass set to 25 u, and four hydrogens on each face, which extra anions balance (two H₂O in an oxide). Restraints kept it within 21 Å, the anions apart, and each hydrogen on an anion near its face. That potential, with D3's dispersion, laid the sheet on the film and set the stack's height. Then r²SCAN+rVV10 relaxed its atoms for up to about eight steps at Γ, and r²SCAN at one other k-point lined up the sheet and the film's middle by the potentials at their atoms. The insulator's edges are medians over 6 cells of the glass alone, which PET-MAD quenched and r²SCAN relaxed. They are from PBE0 with 1/ε∞ of exact exchange, in one snapshot of PET-MAD's zero-point and 300 K vibrations. The sheet is cut from the 2H crystal, as r²SCAN+rVV10 relaxes that. Its edges are the free sheet's in HSE06, each moved as spin–orbit coupling moves r²SCAN's. The code is our DFT code, but for the crystal, the spin–orbit shifts and the glass's ε∞, which are VASP's.", "check_against_measurements": {"summary": "This method failed its check, against 20 barriers for holes by photoemission on MoS₂ and WS₂ of one or more layers. A change of insulator was 1.31 eV off (root mean square), where 0.5 was allowed and predicting no change gives 1.28. The values were 1.0 eV off, and the worst, one each of TiO₂ and ZnO, 2.5 eV. Three changes of channel on silica were 0.95 eV off, against 0.57. Six conduction edges by internal photoemission were from 0.4 eV too low to 1.4 eV too high. These figures are from before hydrogen was tethered to the anions in the melt. The channel's gap, which the barrier for electrons subtracts, is unchecked, as are the density, the permittivity and the bonds.", "properties": {}}, "caveats": ["The barriers rest on the dipoles of the film's faces, which the potential and the assumed amount of hydrogen set, and the standard errors leave that out. The potential feels no long-range field, and nothing keeps a film unpolarised. So a stack's barriers are for the film's middle, between faces whose own can differ by 2 eV. An insulator that is grown on a sheet may meet it quite differently, and its screening of the sheet's gap isn't included.", "A stack has a gap if r²SCAN gives it over 0.3 eV at its one k-point. The others are averaged in, and the mean is unsound if they are the majority.", "By our own rule, a cell is partly crystallised if its cations' strongest Bragg peak is over half a perfect crystal's. Glassy ones have 0.15 to 0.4 of it, and some lie between.", "The hybrid's gaps of these glasses can miss those of real films by about 2 eV either way. Silica's is 9.9 eV against a measured 8.9 (Afanas'ev and Stesmans, 2000).", "The quick quench leaves defects in some films, such as molecules of water, or silicon with under four anions."], "this_stack": {"electron_barrier_ev": 0.521, "hole_barrier_ev": 1.812, "r2scan_gap_at_one_k_point_ev": 1.68}, "mean_of_all_stacks": {"electron_barrier_ev": 0.679, "hole_barrier_ev": 1.654, "percent_with_a_gap": 100.0}, "partly_crystallised": false, "strongest_bragg_peak_of_the_cations": 0.266, "closest_pair_across_without_hydrogen": {"atoms": "Se–O", "angstrom": 3.09}, "hydrogens_on_no_anion": 0, "oxygens_with_two_or_more_hydrogens": 0, "quench_ps": 13.8, "structure_from_learned_potential": {"lattice_angstrom": [[11.424, 0.0, 0.0], [-5.712, 9.894, 0.0], [0.0, 0.0, 23.414]], "sites_fractional": [["W", 0.1673, 0.6727, 0.062], ["Se", 0.8347, 0.3405, 0.9905], ["Se", 0.8327, 0.3383, 0.133], ["W", 0.3337, 0.0057, 0.0623], ["Se", 0.0004, 0.6719, 0.9907], ["Se", 0.0008, 0.6725, 0.1324], ["W", 0.1663, 0.172, 0.0631], ["Se", 0.8337, 0.8382, 0.9906], ["Se", 0.8332, 0.841, 0.1304], ["W", 0.3337, 0.5055, 0.0633], ["Se", 0.0019, 0.1731, 0.9912], ["Se", 0.9986, 0.1717, 0.1334], ["W", 0.5004, 0.8389, 0.0606], ["Se", 0.1671, 0.5047, 0.9924], ["Se", 0.166, 0.5057, 0.1335], ["W", 0.5008, 0.3388, 0.0634], ["Se", 0.1679, 0.0073, 0.9912], ["Se", 0.1664, 0.0045, 0.1335], ["W", 0.6658, 0.6713, 0.0617], ["Se", 0.3337, 0.3387, 0.9932], ["Se", 0.3336, 0.3389, 0.1345], ["W", 0.8343, 0.0079, 0.0608], ["Se", 0.4988, 0.6692, 0.9911], ["Se", 0.5014, 0.6743, 0.1329], ["W", 0.6677, 0.173, 0.0611], ["Se", 0.3326, 0.839, 0.9907], ["Se", 0.3349, 0.8389, 0.1326], ["W", 0.8338, 0.5053, 0.0622], ["Se", 0.4997, 0.173, 0.9912], ["Se", 0.5016, 0.1716, 0.1334], ["W", 0.0017, 0.8396, 0.0614], ["Se", 0.6663, 0.5043, 0.9917], ["Se", 0.6683, 0.5072, 0.1334], ["W", 0.9993, 0.338, 0.0623], ["Se", 0.6677, 0.0065, 0.989], ["Se", 0.667, 0.0058, 0.132], ["Ti", 0.2533, 0.1359, 0.7038], ["Ti", 0.6137, 0.2604, 0.3148], ["O", 0.4398, 0.5761, 0.8005], ["Hf", 0.3968, 0.188, 0.5597], ["O", 0.7234, 0.3037, 0.6342], ["N", 0.3908, 0.186, 0.6468], ["O", 0.2301, 0.2338, 0.4466], ["Ti", 0.0185, 0.2572, 0.8217], ["O", 0.6092, 0.2257, 0.738], ["Hf", 0.19, 0.0403, 0.4333], ["O", 0.7971, 0.5239, 0.6897], ["Hf", 0.4882, 0.0141, 0.7474], ["Ti", 0.4277, 0.6141, 0.5952], ["Hf", 0.3367, 0.4347, 0.4779], ["O", 0.674, 0.6434, 0.8722], ["Hf", 0.8794, 0.0998, 0.5186], ["O", 0.9301, 0.4754, 0.4489], ["O", 0.0307, 0.1144, 0.802], ["N", 0.8463, 0.9991, 0.6999], ["O", 0.8098, 0.8138, 0.6168], ["O", 0.5382, 0.0595, 0.3118], ["O", 0.9799, 0.312, 0.3452], ["O", 0.7841, 0.1263, 0.5868], ["Hf", 0.5498, 0.7952, 0.4908], ["Hf", 0.1045, 0.2647, 0.3839], ["N", 0.0836, 0.9537, 0.7173], ["N", 0.6059, 0.9927, 0.6754], ["O", 0.552, 0.6953, 0.6646], ["O", 0.7241, 0.4586, 0.8087], ["N", 0.2978, 0.447, 0.3628], ["O", 0.186, 0.6591, 0.4703], ["Hf", 0.7561, 0.2931, 0.8014], ["O", 0.131, 0.3782, 0.7631], ["O", 0.1277, 0.1564, 0.6504], ["O", 0.0343, 0.2872, 0.5362], ["Ti", 0.8606, 0.4874, 0.6159], ["O", 0.5861, 0.4543, 0.6109], ["O", 0.5967, 0.6023, 0.3201], ["Ti", 0.2476, 0.8405, 0.5023], ["Hf", 0.9994, 0.6776, 0.4342], ["O", 0.9767, 0.7924, 0.8155], ["O", 0.4098, 0.6371, 0.4488], ["O", 0.7776, 0.3878, 0.2894], ["O", 0.3217, 0.4601, 0.6477], ["Hf", 0.5701, 0.5017, 0.8173], ["Hf", 0.068, 0.4924, 0.7225], ["O", 0.2731, 0.819, 0.5807], ["Hf", 0.9169, 0.8157, 0.5381], ["O", 0.0841, 0.5939, 0.364], ["Hf", 0.2592, 0.6085, 0.3893], ["N", 0.1531, 0.3022, 0.8756], ["O", 0.0789, 0.7061, 0.7318], ["O", 0.7275, 0.1455, 0.4884], ["O", 0.3799, 0.8002, 0.3631], ["O", 0.9485, 0.485, 0.788], ["O", 0.3329, 0.8595, 0.797], ["Ti", 0.5347, 0.278, 0.4227], ["O", 0.4043, 0.0942, 0.4189], ["O", 0.8624, 0.2628, 0.743], ["O", 0.8798, 0.7239, 0.2444], ["O", 0.8429, 0.2057, 0.8542], ["O", 0.9784, 0.0248, 0.5651], ["O", 0.7891, 0.9127, 0.8403], ["O", 0.8762, 0.4016, 0.5514], ["N", 0.1428, 0.1017, 0.3486], ["O", 0.0519, 0.8669, 0.6101], ["Ti", 0.4617, 0.929, 0.6153], ["Hf", 0.5702, 0.3311, 0.6783], ["O", 0.5715, 0.8745, 0.7737], ["N", 0.9342, 0.1085, 0.4312], ["N", 0.5828, 0.3, 0.5137], ["Hf", 0.2523, 0.208, 0.8386], ["O", 0.3121, 0.3084, 0.5503], ["Ti", 0.6536, 0.8666, 0.7046], ["Ti", 0.8311, 0.9319, 0.4196], ["Hf", 0.8794, 0.6225, 0.7677], ["O", 0.0506, 0.7443, 0.5184], ["Hf", 0.0604, 0.4727, 0.5082], ["N", 0.5137, 0.4452, 0.4418], ["Hf", 0.9086, 0.913, 0.7773], ["N", 0.6791, 0.2687, 0.3879], ["N", 0.4491, 0.3343, 0.8636], ["O", 0.8632, 0.605, 0.3686], ["O", 0.4912, 0.8007, 0.5756], ["Hf", 0.3332, 0.4625, 0.7331], ["Hf", 0.6665, 0.9789, 0.8571], ["O", 0.6384, 0.9098, 0.4163], ["N", 0.5255, 0.6032, 0.5376], ["O", 0.2099, 0.6012, 0.8608], ["O", 0.5969, 0.0958, 0.8232], ["Hf", 0.1616, 0.317, 0.602], ["Ti", 0.4696, 0.4594, 0.3608], ["Ti", 0.9805, 0.9719, 0.649], ["O", 0.341, 0.0659, 0.7534], ["O", 0.021, 0.3358, 0.6542], ["N", 0.2923, 0.2724, 0.7553], ["Hf", 0.5008, 0.9715, 0.3972], ["O", 0.8208, 0.61, 0.584], ["O", 0.1477, 0.4207, 0.4459], ["Hf", 0.8236, 0.1639, 0.6692], ["Ti", 0.6964, 0.225, 0.5453], ["Hf", 0.1787, 0.898, 0.7877], ["O", 0.8491, 0.8702, 0.3497], ["O", 0.0427, 0.5804, 0.6386], ["O", 0.5138, 0.0802, 0.575], ["O", 0.2526, 0.5138, 0.5533], ["O", 0.3446, 0.8971, 0.6789], ["O", 0.7615, 0.8791, 0.5004], ["N", 0.7743, 0.7288, 0.7386], ["O", 0.5402, 0.4699, 0.7242], ["Hf", 0.7034, 0.6382, 0.6593], ["Hf", 0.7927, 0.6923, 0.3183], ["Hf", 0.1476, 0.79, 0.6509], ["O", 0.2703, 0.6142, 0.7333], ["O", 0.5005, 0.8202, 0.8805], ["O", 0.8059, 0.6529, 0.4796], ["Hf", 0.8931, 0.4192, 0.3605], ["O", 0.26, 0.0218, 0.5159], ["Hf", 0.3737, 0.7114, 0.8176], ["N", 0.4909, 0.3097, 0.3423], ["O", 0.1822, 0.8571, 0.4239], ["O", 0.1987, 0.0173, 0.8517], ["O", 0.4315, 0.8894, 0.4783], ["Hf", 0.6413, 0.5091, 0.5194], ["O", 0.9899, 0.9056, 0.4546], ["H", 0.484, 0.9968, 0.2824], ["H", 0.0672, 0.0268, 0.3251], ["H", 0.2285, 0.1441, 0.3241], ["H", 0.8843, 0.7837, 0.2144], ["H", 0.1485, 0.6048, 0.8876], ["H", 0.7125, 0.74, 0.8663], ["H", 0.4845, 0.3217, 0.9015], ["H", 0.2008, 0.3942, 0.8949]]}, "structure_after_r2scan": {"lattice_angstrom": [[11.424, 0.0, 0.0], [-5.712, 9.894, 0.0], [0.0, 0.0, 23.414]], "sites_fractional": [["W", 0.159, 0.6645, 0.0618], ["Se", 0.8255, 0.3315, 0.9904], ["Se", 0.8251, 0.3304, 0.1337], ["W", 0.325, 0.9964, 0.0624], ["Se", 0.9916, 0.6633, 0.9902], ["Se", 0.993, 0.6632, 0.133], ["W", 0.1574, 0.1631, 0.0627], ["Se", 0.825, 0.8298, 0.9903], ["Se", 0.8236, 0.8315, 0.1316], ["W", 0.3261, 0.4969, 0.0626], ["Se", 0.9932, 0.1642, 0.9899], ["Se", 0.991, 0.1634, 0.1339], ["W", 0.4917, 0.8294, 0.0609], ["Se", 0.1584, 0.496, 0.9918], ["Se", 0.1581, 0.4968, 0.1333], ["W", 0.4919, 0.3299, 0.0631], ["Se", 0.1583, 0.9969, 0.9911], ["Se", 0.1576, 0.9958, 0.1337], ["W", 0.6573, 0.6626, 0.0616], ["Se", 0.325, 0.3293, 0.992], ["Se", 0.3247, 0.3299, 0.1342], ["W", 0.8271, 0.9989, 0.0613], ["Se", 0.491, 0.6614, 0.9901], ["Se", 0.4922, 0.6644, 0.1334], ["W", 0.6594, 0.1653, 0.0619], ["Se", 0.325, 0.8309, 0.9901], ["Se", 0.3264, 0.8298, 0.1331], ["W", 0.8254, 0.4969, 0.0622], ["Se", 0.4912, 0.1634, 0.9912], ["Se", 0.4924, 0.163, 0.134], ["W", 0.9915, 0.8296, 0.0618], ["Se", 0.6578, 0.4954, 0.9911], ["Se", 0.6591, 0.4976, 0.1339], ["W", 0.9906, 0.3288, 0.0621], ["Se", 0.6607, 0.9995, 0.9902], ["Se", 0.6586, 0.9969, 0.1323], ["Ti", 0.2554, 0.1364, 0.7047], ["Ti", 0.6142, 0.267, 0.315], ["O", 0.4503, 0.5745, 0.804], ["Hf", 0.3956, 0.1952, 0.5607], ["O", 0.7234, 0.3102, 0.6299], ["N", 0.392, 0.1855, 0.6478], ["O", 0.2276, 0.2398, 0.4482], ["Ti", 0.0185, 0.2448, 0.812], ["O", 0.6398, 0.2205, 0.7276], ["Hf", 0.1862, 0.0465, 0.4337], ["O", 0.8013, 0.5203, 0.6873], ["Hf", 0.4913, 0.0099, 0.7474], ["Ti", 0.4254, 0.6173, 0.5974], ["Hf", 0.3307, 0.4364, 0.4818], ["O", 0.6961, 0.6416, 0.8719], ["Hf", 0.8769, 0.1049, 0.5205], ["O", 0.9305, 0.479, 0.4484], ["O", 0.0421, 0.1073, 0.7964], ["N", 0.8469, 0.9798, 0.7024], ["O", 0.8015, 0.813, 0.6157], ["O", 0.5342, 0.0644, 0.3122], ["O", 0.9798, 0.3186, 0.345], ["O", 0.7884, 0.1331, 0.5895], ["Hf", 0.5464, 0.7995, 0.4911], ["Hf", 0.104, 0.2719, 0.3835], ["N", 0.0982, 0.9456, 0.7143], ["N", 0.605, 0.992, 0.6728], ["O", 0.5512, 0.6888, 0.6663], ["O", 0.7309, 0.448, 0.8076], ["N", 0.2957, 0.4526, 0.3621], ["O", 0.1864, 0.6657, 0.4704], ["Hf", 0.7664, 0.2828, 0.8012], ["O", 0.1383, 0.3802, 0.7568], ["O", 0.1259, 0.161, 0.6545], ["O", 0.0348, 0.2916, 0.5365], ["Ti", 0.8728, 0.5019, 0.6141], ["O", 0.5847, 0.4497, 0.6121], ["O", 0.5979, 0.6187, 0.3274], ["Ti", 0.2444, 0.8476, 0.5023], ["Hf", 0.9998, 0.6809, 0.4335], ["O", 0.9855, 0.7852, 0.814], ["O", 0.4083, 0.64, 0.4501], ["O", 0.7773, 0.3933, 0.2894], ["O", 0.3117, 0.4633, 0.6495], ["Hf", 0.5812, 0.5004, 0.8193], ["Hf", 0.0937, 0.5112, 0.7173], ["O", 0.2713, 0.8394, 0.5817], ["Hf", 0.9136, 0.82, 0.5377], ["O", 0.0849, 0.6012, 0.3647], ["Hf", 0.2611, 0.6161, 0.3895], ["N", 0.1546, 0.3008, 0.8686], ["O", 0.0894, 0.7025, 0.7328], ["O", 0.7239, 0.1448, 0.4894], ["O", 0.3802, 0.8066, 0.3638], ["O", 0.9481, 0.4642, 0.7752], ["O", 0.3416, 0.8587, 0.7985], ["Ti", 0.532, 0.2828, 0.4232], ["O", 0.4034, 0.0999, 0.4184], ["O", 0.8615, 0.2141, 0.7502], ["O", 0.8681, 0.7146, 0.2443], ["O", 0.8491, 0.2003, 0.856], ["O", 0.975, 0.031, 0.5677], ["O", 0.7989, 0.9095, 0.8404], ["O", 0.8779, 0.4071, 0.5504], ["N", 0.1436, 0.11, 0.3484], ["O", 0.0438, 0.8689, 0.6085], ["Ti", 0.4571, 0.9334, 0.6143], ["Hf", 0.5716, 0.3321, 0.6794], ["O", 0.5815, 0.8794, 0.7728], ["N", 0.9328, 0.1151, 0.4312], ["N", 0.5815, 0.3039, 0.5128], ["Hf", 0.2604, 0.208, 0.839], ["O", 0.3058, 0.3105, 0.5539], ["Ti", 0.6596, 0.871, 0.7006], ["Ti", 0.829, 0.9397, 0.4196], ["Hf", 0.8861, 0.6137, 0.7666], ["O", 0.0484, 0.7481, 0.5172], ["Hf", 0.0631, 0.479, 0.5084], ["N", 0.5075, 0.4473, 0.4442], ["Hf", 0.911, 0.9017, 0.7776], ["N", 0.6771, 0.2731, 0.3882], ["N", 0.4577, 0.3334, 0.8647], ["O", 0.8627, 0.6115, 0.3689], ["O", 0.4833, 0.8012, 0.5763], ["Hf", 0.3466, 0.4665, 0.7343], ["Hf", 0.6766, 0.9796, 0.852], ["O", 0.6356, 0.9142, 0.4167], ["N", 0.5234, 0.6052, 0.5402], ["O", 0.2156, 0.6025, 0.8598], ["O", 0.5996, 0.0976, 0.8222], ["Hf", 0.1508, 0.3173, 0.6061], ["Ti", 0.4688, 0.4684, 0.3634], ["Ti", 0.9751, 0.9748, 0.648], ["O", 0.3528, 0.0711, 0.7561], ["O", 0.0086, 0.3503, 0.6543], ["N", 0.3039, 0.2752, 0.756], ["Hf", 0.5002, 0.9788, 0.3976], ["O", 0.8197, 0.6141, 0.5832], ["O", 0.1478, 0.4264, 0.4458], ["Hf", 0.7909, 0.1895, 0.6702], ["Ti", 0.6953, 0.2321, 0.5441], ["Hf", 0.1894, 0.8989, 0.7905], ["O", 0.8565, 0.8778, 0.3508], ["O", 0.0539, 0.6018, 0.6342], ["O", 0.5165, 0.0891, 0.5753], ["O", 0.2495, 0.5176, 0.5542], ["O", 0.3472, 0.9006, 0.6802], ["O", 0.7599, 0.8861, 0.5009], ["N", 0.782, 0.7152, 0.7392], ["O", 0.5477, 0.4713, 0.7252], ["Hf", 0.7049, 0.6375, 0.6597], ["Hf", 0.7919, 0.6994, 0.3192], ["Hf", 0.1479, 0.8096, 0.6551], ["O", 0.2932, 0.625, 0.7354], ["O", 0.5148, 0.8239, 0.8808], ["O", 0.8018, 0.6576, 0.4793], ["Hf", 0.8936, 0.4263, 0.3598], ["O", 0.261, 0.0316, 0.5154], ["Hf", 0.3848, 0.7116, 0.8199], ["N", 0.493, 0.3205, 0.3427], ["O", 0.1807, 0.8645, 0.4244], ["O", 0.2021, 0.0163, 0.8535], ["O", 0.4298, 0.8943, 0.479], ["Hf", 0.6393, 0.5132, 0.5195], ["O", 0.9901, 0.9159, 0.457], ["H", 0.4914, 0.0015, 0.2815], ["H", 0.0673, 0.0345, 0.3255], ["H", 0.2287, 0.1528, 0.3237], ["H", 0.9132, 0.7799, 0.2147], ["H", 0.1642, 0.5904, 0.8939], ["H", 0.7302, 0.7385, 0.8689], ["H", 0.4956, 0.3102, 0.8995], ["H", 0.1984, 0.3964, 0.8847]]}, "definitions": "The barrier for holes is the channel's valence edge less the insulator's, and that for electrons is the insulator's conduction edge less the channel's. By our own rule, the glass's valence edge passes over one filled level for every 20 anions, which in oxides usually puts it 0.2 to 0.7 eV under the highest, and with nitrogen can put it further. Its conduction edge passes over up to as many empty levels that are spread over fewer than ten atoms.", "run_times": ["r²SCAN and HSE06 on the channel in our DFT code, 2 runs (3 to 12 atoms): 24 to 45 s each on 16 vCPUs (AMD EPYC, Intel Xeon).", "melt, quench and vibrations of the glass with PET-MAD, 6 runs (104 atoms): 2,166 to 2,610 s each on 4 vCPUs (AMD EPYC).", "r²SCAN relaxation of the glass in our DFT code, 6 runs (104 atoms): 320 to 1,186 s each on 16 vCPUs (AMD EPYC, Intel Xeon).", "levels of the glass in our DFT code, once with HSE06 and twice with dielectric-dependent PBE0, 6 runs (104 atoms): 427 to 773 s each on 16 vCPUs (AMD EPYC, Intel Xeon).", "melt and quench of the film with PET-MAD, 16 runs (133 atoms): 2,144 to 3,457 s each on 4 vCPUs (AMD EPYC).", "relaxation of the sheet on the film with PET-MAD and D3, 16 runs (169 atoms): 366 to 717 s each on 4 vCPUs (AMD EPYC).", "r²SCAN+rVV10 relaxation of the stack in our DFT code, 16 runs (169 atoms): 132 to 255 s each on 16 vCPUs (AMD EPYC, Intel Xeon)."]}